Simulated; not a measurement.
{"formula": "MgTi2O5", "space_group": "Cmcm", "property": "the elastic constants, and the bulk, shear and Young's moduli", "method": {"name": "small strains, starting from the crystal as relaxed in revPBE+D3", "program": "our DFT code", "run_in": "revPBE+D3", "as_run": ["Our DFT code strained the relaxed crystal, in revPBE+D3."], "in_general": "The cell is strained slightly along each independent direction, its atoms are relaxed, and the elastic constants are read from the stresses, in the ground state's own method and magnetic order. The moduli are Hill's means for a dense polycrystal at 0 K. They say how a perfect crystal gives at first, and nothing of when it yields or breaks. Our DFT code, VASP or ABINIT gives the forces and stresses, and our own scripts fit the constants to them. Outside our DFT code they also relax the atoms, and they correct VASP's stress for its cutoff.", "caveats": ["Real samples have Mg and Ti partly exchanged. This is the fully ordered structure."]}, "notes": ["Our DFT code strained the relaxed crystal, in revPBE+D3."], "structure": {"cell": {"a": 3.729, "b": 9.753, "c": 10.03}, "sites": [["Mg", "4c", 0, 0.1969, 0.25], ["Ti", "8f", 0, 0.1319, 0.5674], ["O", "4c", 0, 0.7829, 0.25], ["O", "8f", 0, 0.0468, 0.1139], ["O", "8f", 0, 0.3153, 0.0619]], "relaxed_in": "revPBE+D3", "starting_structure": "a calculated one from the Materials Project"}, "values": {"bulk_modulus_in_GPa": 165, "shear_modulus_in_GPa": 71, "Young's_modulus_in_GPa": 187}, "notes_on_the_results": {"notes": ["Elastic constants in GPa (atoms relaxed under strains of about 1%, x along a and y in the plane of a and b): C₁₁ = 315, C₁₂ = 154, C₁₃ = 105, C₂₂ = 268, C₂₃ = 85.3, C₃₃ = 246, C₄₄ = 76.8, C₅₅ = 77.3, C₆₆ = 48.9.", "A polycrystal, by Hill's mean: bulk modulus 165 GPa, shear modulus 71.1 GPa, Young's modulus 187 GPa, Poisson's ratio 0.31."]}, "run_times": {"this_calculation": ["Our DFT code, revPBE+D3 relaxation in a fixed cell for the elastic constants, 6 runs (16 atoms, 108 k-points, 6 steps): 11 to 35 s each on 16 vCPUs, summing to 2.1 min.", "Our DFT code, revPBE+D3 relaxation in a fixed cell for the elastic constants (16 atoms, 108 k-points, 3 steps): 41 s on 4 vCPUs (Intel Xeon).", "Together these used 37 vCPU-minutes."]}}